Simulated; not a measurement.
{"formula": "Li2Mn2N3", "space_group": "C2/m", "property": "magnetic ground state among collinear orders", "method": {"name": "r²SCAN", "program": "dft", "known_error": "On metals of V to Ni other than oxides and halides in our tests, it told rightly whether a magnet has a net moment or is an antiferromagnet in 82 of 96, made strong magnets' net moments 14% too large on average, and gave moments to 13 of 22 that have no magnetic order. Its competing phases and elements may have used any of our builds. Put on one zero, their energies agreed within 0.13 meV per atom in nine of ten, but about one magnetic run in fifty ended in another state."}, "notes": ["The moments are spins alone, and a site's is that within a sphere whose radius is about 0.4 of its atom's shortest bond.", "A label such as N2 counts that element's sites, in the structure's order.", "Plain r²SCAN's moments in the antiferromagnetic metals that we tested were about right where the measured ones are large, but 1 to 2 μB too high where those are about 2 μB or less. Plain r²SCAN also gives moments, small or large, to many metals that have no magnetic order."], "caution": "Some of these results are doubtful; see the notes after them.", "structure": {"cell": {"a": 10.035, "b": 3.035, "c": 5.283, "beta": 113.74}, "sites": [["Li", "4i", 0.3827, 0, 0.1314], ["Mn", "4i", 0.1631, 0, 0.3076], ["N", "2a", 0, 0, 0], ["N", "4i", 0.2304, 0, 0.7052]], "relaxed_in": "r²SCAN", "starting_structure": "a calculated one, made by putting other elements into a structure from the Materials Project or the Crystallography Open Database and relaxing it with the learned potential PET-OMat"}, "values": {"magnetic_order": "antiferromagnetic", "kind_of_order_is_decided_in_this_method": true, "net_moment_μB_per_formula_unit": 0.0, "site_moments_μB": {"Mn": [2.04, -2.04], "N2": [0.03, -0.03]}, "list_of_orders": [{"order": "the ground state's order (spins opposed in all of the Mn–Mn pairs at 2.57 Å, all at 3.57 Å and all at 4.49 Å)", "energy_meV_per_magnetic_atom": -356}, {"order": "spins opposed in all of the Mn–Mn pairs at 2.57 Å, all at 3.57 Å and none at 4.49 Å", "energy_meV_per_magnetic_atom": -349}, {"order": "spins opposed in all of the Mn–Mn pairs at 2.57 Å, none at 3.57 Å and none at 4.49 Å", "energy_meV_per_magnetic_atom": -246}, {"order": "spins opposed in half of the Mn–Mn pairs at 2.57 Å, all at 3.57 Å and none at 4.49 Å", "energy_meV_per_magnetic_atom": -235}, {"order": "parallel spins (1.2 μB on Mn)", "energy_meV_per_magnetic_atom": 0}]}, "ground_state": {"method": "r²SCAN", "program": "dft", "energy_above_hull_meV_per_atom": 79}, "notes_on_the_results": {"notes": ["By their coarse meshes of k-points, the list's energies can be several meV off.", "Another structure of this formula, one from Alexandria in space group C2/m too but with its atoms arranged differently, lies 73 meV per atom below the crystal.", "Spins are opposed in all of the Mn–Mn pairs at 2.57 Å and in none at 3.04 Å. The spins form alternating (001) layers, 1.9 to 3.0 Å apart. The pairs that N bridges at over 140° are Mn–N–Mn at 3.57 Å (180°), all opposed.", "This is the lowest state found from 27 collinear starts. The list's distances and energies, per Mn, are from rougher runs with fewer k-points, on one structure close to the final one. With the two compared states relaxed and with the full k-points, this state lies 210 meV per Mn below parallel spins. The list leaves out further states, from −230 up.", "Without a U, r²SCAN may turn an insulating nitride with moments into a metal: in our tests HSE06 opened a gap of over 0.3 eV in 12 of 40 such metals."]}}